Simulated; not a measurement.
{"formula": "SrCu9Sn4", "space_group": "I4/mcm", "property": "orbital make-up of the electronic states", "method": {"name": "r²SCAN, with Löwdin's projections of the states", "program": "our DFT code", "known_error": "In our tests on 61 crystals, our DFT code and VASP agreed within 0.05 eV on a centre and 1 point on a share nine times in ten, but another choice of orbitals often changes a share by 10 to 60% of itself, and typically moves a centre by 0.1 eV, or by 0.3 for an early metal's d and 0.7 for a metal's p."}, "notes": ["Our DFT code projects the states on free atoms' orbitals, made orthogonal by Löwdin's method, and our own script averages over energy, so counts and shares are approximate.", "A shell's centre is the mean energy of the middle 80% of its filled states, over all its element's atoms, and its marks are the means around their 10% and 90% points. Its count includes its share of the bonds, so a formally empty shell has one too.", "Energies are from the Fermi level, and states are counted down to −12 eV, or −17 for Sn 5s and Sn 5p. A shell may have gaps between its marks, so its centre is a mean and needn't be a level. Weight in a distant band can pull a mark far out, and the centre too.", "Densities of states are of both spins, and are converged to about 5%, except beside narrow peaks and in dips. Those at the Fermi level are averaged over about 0.1 eV, so beside a steep edge they take in its tail.", "The rest of the states lies in shells that aren't named, such as most elements' outer s, or in no orbital, as between the atoms. Most metals' empty p shells aren't projected on, so their neighbours' counts and shares take in part of that weight.", "The empty d shell of Sr is projected on for the shares, and not for the counts.", "The d shell of Sr is wide enough to take in part of the neighbours' states, so its weight at the Fermi level can be too high.", "These states are calculated without spin–orbit coupling, which would split Sn 5p."], "values": {"filled_shells": {"Cu 3d": {"electrons_per_atom": 9.8, "centre_eV": -3.31, "lower_mark_eV": -4.5, "upper_mark_eV": -2.2}, "Sn 5s": {"electrons_per_atom": 1.5, "centre_eV": -8.01, "lower_mark_eV": -10.5, "upper_mark_eV": -2.3}, "Sn 5p": {"electrons_per_atom": 3.4, "centre_eV": -3.59, "lower_mark_eV": -7.0, "upper_mark_eV": -0.8}}, "states_at_the_fermi_level_per_eV_per_atom": 0.18, "mean_states_per_eV_per_atom_in_ranges_from_the_fermi_level": {"−1.5 to 0 eV": 0.39, "−0.3 to 0 eV": 0.21, "0 to 0.3 eV": 0.16, "0 to 1.5 eV": 0.24}, "shares_at_the_fermi_level_percent": {"Sn 5p": 35, "Cu 3d": 18, "Sr 4d": 14, "Sn 5s": 3, "the rest": 30}, "states_at_the_fermi_level_per_eV_per_atom_of_its_element": {"Sr 4d": 0.36, "Cu 3d": 0.053, "Sn 5s": 0.019, "Sn 5p": 0.22}}, "structure": {"cell": {"a": 8.621, "c": 12.398}, "sites": [["Sr", "4a", 0, 0, 0.25], ["Cu", "4d", 0, 0.5, 0], ["Cu", "16k", 0.055, 0.2032, 0], ["Cu", "16l", 0.1077, 0.6077, 0.326], ["Sn", "16l", 0.1852, 0.6852, 0.1253]], "relaxed_in": "r²SCAN", "starting_structure": "a calculated one from the Materials Project"}, "ground_state": {"method": "r²SCAN", "program": "our DFT code", "energy_above_hull_meV_per_atom": 0, "magnetic_order": "none"}, "notes_on_the_results": {"notes": ["Within 1.5 eV of the Fermi level the density of states, per eV and atom and averaged over about 0.1 eV, is highest (0.60) at the lower end of that range. Within 1.5 eV of the Fermi level it is lowest (0.15) at +0.25 eV."]}, "run_times": {"this_property": ["Our DFT code, r²SCAN single point with density of states, 2 runs (28 atoms, 6×6×6 k-mesh, 11×11×11 k-mesh for the density of states): 2.1 to 2.4 min each on 16 vCPUs (AMD EPYC).", "Of these, the runs added for the analysis of the shells (methods run: r²SCAN) used 34 vCPU-minutes.", "Of these, the runs added for the analysis of the Fermi level (methods run: r²SCAN) used 38 vCPU-minutes.", "A calculation may also rest on runs that weren't added for it."]}}